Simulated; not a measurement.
{"formula": "Er2RuIn", "space_group": "P4/mmm", "property": "optical response and colour of a metal", "method": {"name": "r²SCAN", "program": "our DFT code", "known_error": "In our tests on 21 metals, its reflectance near 633 nm missed the measured one by 4 percentage points in the median, but by 19 to 28 in copper, TiN and AuAl₂, and in an earlier test by 38 in VN."}, "notes": ["The spectrum is that of independent particles, without local fields or spin–orbit coupling. The free electrons' damping isn't calculated, but taken as 0.1 eV. The transitions between bands are smeared by 0.1 eV, and their lifetimes, which would smooth peaks and dips, are left out.", "A reflectance is a flat surface's at normal incidence, and the colour is that of its mirror reflection in daylight. They and ε are means over polarisations. The film is free-standing and has that mean ε, and the sunlight is AM1.5G. The sphere is far smaller than the wavelength, and a value for a range is a mean over photon energy.", "The 4f electrons of Er are held in the core, so every transition from or to them is missing.", "The lowest plasmon is taken as the first energy at which ε₁ rises through zero with an ε₂ under 2, or under 5 if that zero is sharp. The strongest peak of energy loss can lie far higher. Over 8 eV ε₁ often grazes zero, so the plasmon can be many eV wide, and another zero could have counted. Its energy hasn't been tested against measurement.", "The remaining notes are on the crystal's structure and ground state.", "Er is calculated as trivalent, with its 4f electrons held in the core, so their moment and levels are left out. Its PAW file is pslibrary's, regenerated with an added f projector that was set by agreement with VASP."], "structure": {"cell": {"a": 3.426, "c": 7.59}, "sites": [["Er", "2g", 0, 0, 0.2116], ["Ru", "1c", 0.5, 0.5, 0], ["In", "1d", 0.5, 0.5, 0.5]], "relaxed_in": "r²SCAN", "starting_structure": "a measured one from the Crystallography Open Database"}, "values": {"unscreened_plasma_energy_of_free_electrons_eV": 4.56, "least_unscreened_plasma_energy_over_polarisations_eV": 4.15, "polarisation_of_plasmon_and_onset": "along c", "lowest_plasmon_eV": 12.88, "interband_onset_eV": null, "reflectance_percent": {"450 nm": 49, "550 nm": 48, "633 nm": 51, "650 nm": 52}, "permittivity_at_633_nm": {"ε1": 0.71, "ε2": 18}, "interband_ε2": {"0.5 eV": 25, "0.75 eV": 18, "1 eV": 18, "1.25 eV": 24, "1.5 eV": 26, "2 eV": 17, "3 eV": 15, "5 eV": 9.9}, "colour_CIELAB": {"L*": 75, "a*": 2, "b*": -1, "C*": 2}, "sunlight_absorbed_by_an_opaque_piece_percent": 45, "daylight_through_a_10_nm_film_percent": 27, "width_of_hyperbolic_range_eV": 0.0, "absorption_of_a_small_sphere_in_water_um2_per_um3": {"400 to 700 nm": 14, "700 to 1350 nm": 5.7}, "mean_interband_ε2_from_800_to_2500_nm": 22}, "ground_state": {"method": "r²SCAN", "program": "our DFT code", "energy_above_hull_meV_per_atom": 0, "magnetic_order_without_4f_moments": "none"}, "notes_on_the_results": {"notes": ["The free electrons' plasma energy is 4.56 eV (4.1 across c and 5.3 along c). The plasmon is given for light polarised along c, where the crystal conducts best. That polarisation's ε₁ first rises through zero at 2.02 eV, but with an ε₂ of 12 that is too damped to count as a plasmon. The lowest zero that is sharp, or has little loss, is the plasmon at 12.88 eV.", "Up to 8 eV, the mean ε₂ of the transitions between bands has a local peak of 30 at 1.4 eV. For light polarised along c, the ε₂ of the transitions between bands is already over 1 at 0.3 eV, the lowest energy that is looked at, so no onset is given. A clear window, in which it stays under 1 just above the plasmon, is looked for only where the plasmon lies under 5 eV.", "At 633 nm, by axis, ε is 1.5 + 20i across c and −0.91 + 13i along c. Depending on the polarisation, it reflects 52% across c and 48% along c, a contrast of 4 points.", "The absorption of a small sphere of it in water has no strong, clear peak between 0.5 and 5 eV, but rises to 52 μm² per μm³ by 5 eV. The sphere's plasmon needs ε₁ near −3.5 and a small ε₂.", "From 2.76 eV to 3.48 eV, ε₁ is negative for one polarisation and positive for another, and that is the widest of several such stretches. But to count as hyperbolic it has to be larger in size than ε₂ in both, and no such range is 0.05 eV wide. Within that stretch it comes nearest at 2.88 eV, where ε is 2.2 + 16i across c and −2.3 + 17i along c."]}, "run_times": {"this_property": ["Our DFT code, r²SCAN single point with independent-particle optics (4 atoms, 648 k-points, 41 empty bands): 7.1 min on 4 vCPUs (AMD EPYC)."]}}